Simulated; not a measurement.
{"formula": "Sr(N3)2", "space_group": "Fddd", "property": "Seebeck coefficient against doping and temperature", "of": {"carriers": "electrons"}, "method": {"name": "Boltzmann equation at a constant relaxation time, on HSE06's bands with spin–orbit coupling, as our own script fitted them to its levels and r²SCAN's", "program": "The DFT code and BoltzTraP2 26.3.1"}, "notes": ["BoltzTraP2 interpolated the bands from 175 k-points that symmetry leaves distinct, and misses further points near the edges by about 1 meV.", "Each mass is that of one parabolic band with as many electrons and the same conductivity or Seebeck coefficient.", "The values without an axis are for grains of all orientations side by side.", "While one sign of carrier conducts, the coefficient depends on how the relaxation time changes with energy, and not on its length. The second set of values has scattering in proportion to the density of states, which in doped crystals missed measurements by more, nearly always falling short, and sometimes had the wrong sign.", "The highest power factor is sought among the dopings of 10¹⁷ to 10²¹ per cm³ that give the coefficient the carriers' own sign, and leave the Fermi level within 0.5 eV of the gap.", "Doping only moves the Fermi level in the static crystal's bands, which is crude at 10²¹ per cm³. Phonon drag and polarons are left out, and whether the crystal can be so doped or so heated isn't calculated.", "The remaining notes are on the crystal's structure and ground state.", "r²SCAN makes azides too stable beside N₂. So an azide can seem stable though the real one would release energy by giving off N₂.", "The gap in r²SCAN is typically 20 to 30% too narrow, by our tests."], "caution": "Some of these results are doubtful; see the notes after them.", "values": {"net_doping_per_cm3": [1e+18, 1e+19, 1e+20, 1e+21], "seebeck_coefficient_microvolt_per_K": {"300 K": [-481, -286, -116, -31], "600 K": [-574, -377, -190, -65], "900 K": [-634, -436, -244, -97]}, "seebeck_coefficient_with_scattering_by_density_of_states_microvolt_per_K": {"300 K": [-428, -236, -78, 13], "600 K": [-518, -321, -138, 6], "900 K": [-569, -371, -180, -15]}, "seebeck_coefficient_by_axis_microvolt_per_K": {"a": {"300 K": [-481, -286, -116, -30], "600 K": [-574, -377, -190, -64], "900 K": [-632, -435, -243, -94]}, "b": {"300 K": [-481, -286, -115, -31], "600 K": [-574, -376, -190, -65], "900 K": [-633, -435, -244, -97]}, "c": {"300 K": [-480, -285, -116, -34], "600 K": [-576, -379, -193, -71], "900 K": [-640, -442, -252, -109]}}, "conductivity_over_relaxation_time_1e18_per_ohm_m_s": {"300 K": [0.036, 0.35, 3.4, 25], "600 K": [0.033, 0.33, 3.2, 23], "900 K": [0.029, 0.29, 2.8, 20]}, "conductivity_over_relaxation_time_by_axis_1e18_per_ohm_m_s": {"a": {"300 K": [0.051, 0.51, 4.9, 35], "600 K": [0.048, 0.47, 4.6, 33], "900 K": [0.042, 0.42, 4.0, 29]}, "b": {"300 K": [0.043, 0.43, 4.1, 30], "600 K": [0.04, 0.4, 3.9, 28], "900 K": [0.035, 0.35, 3.4, 24]}, "c": {"300 K": [0.012, 0.12, 1.1, 9.2], "600 K": [0.011, 0.11, 1.0, 8.2], "900 K": [0.0097, 0.097, 0.94, 7.2]}}, "fermi_level_above_the_conduction_band_bottom_eV": {"300 K": [-0.08, -0.02, 0.08, 0.33], "600 K": [-0.22, -0.1, 0.05, 0.3], "900 K": [-0.38, -0.2, -0.01, 0.27]}, "conductivity_mass_in_electron_masses": {"300 K": [0.79, 0.8, 0.83, 1.1], "600 K": [0.86, 0.86, 0.89, 1.2], "900 K": [0.97, 0.98, 1.0, 1.4]}, "seebeck_mass_in_electron_masses": {"300 K": [0.91, 0.91, 0.93, 1.0], "600 K": [0.93, 0.94, 0.95, 1.1], "900 K": [0.99, 0.99, 1.0, 1.2]}, "highest_power_factor_over_relaxation_time_1e10_W_per_m_K2_s": {"300 K": 4.6, "600 K": 12, "900 K": 21}, "doping_at_that_power_factor_per_cm3": {"300 K": 7e+19, "600 K": 2e+20, "900 K": 4e+20}, "seebeck_coefficient_at_that_power_factor_microvolt_per_K": {"300 K": -137, "600 K": -140, "900 K": -146}, "gap_of_these_bands_eV": 4.96}, "structure": {"origin_choice": 2, "cell": {"a": 6.108, "b": 11.575, "c": 11.811}, "sites": [["Sr", "8a", 0.125, 0.125, 0.125], ["N", "16g", 0.125, 0.125, 0.5002], ["N", "32h", 0.0201, 0.3089, 0.9985]], "relaxed_in": "r²SCAN", "starting_structure": "a measured one from the Crystallography Open Database"}, "ground_state": {"method": "r²SCAN", "program": "dft", "energy_above_hull_meV_per_atom": 60, "magnetic_order": "none"}, "notes_on_the_results": {"notes": ["The bands are r²SCAN's, corrected by a fit to HSE06's own levels at 44 k-points. Near the edges the fit misses a point that is left out of it by about 2 meV, on average.", "The bands have a gap of 4.96 eV, against a gap of 4.12 eV in r²SCAN with spin–orbit coupling.", "Within 0.3 eV of their bottom, the conduction bands have minima at Γ (one valley)."], "on_the_method": {"known_error": "In our only tests with gaps over 1 eV in r²SCAN, on three oxides and TiCoSb, whose gaps reach 2.2 eV, it fell short of all 14 measured coefficients, typically by a third."}}, "run_times": {"this_property": ["r²SCAN+SOC single point with band energies, 5 runs (14 atoms, 45 k-points): from 5 s (bands at 5 k-points) to 26 s (bands at 158 k-points) on 16 vCPUs (AMD EPYC), summing to 60 s.", "Gaussian-process model of a hybrid's correction to the bands, 3 runs: 2 s each on 4 vCPUs (Intel Xeon), summing to 6 s.", "HSE06+SOC single point with band energies, 2 runs (14 atoms, 3×3×3 k-mesh, light settings): 77 s (bands at 20 k-points) and 94 s (bands at 16 k-points) on 16 vCPUs (AMD EPYC).", "BoltzTraP2, band interpolation and Boltzmann transport (14 atoms, 12 bands, 175 irreducible k-points): 6 s on 4 vCPUs (Intel Xeon).", "BoltzTraP2, band interpolation and search for valleys (14 atoms, 12 bands, 175 irreducible k-points): 3 s on 4 vCPUs (Intel Xeon).", "Together these used 63 vCPU-minutes."]}}